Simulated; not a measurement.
{"formula": "LiGaSi2O6", "space_group": "C2/c", "property": "relaxed structure and formation energy", "method": {"name": "r²SCAN", "program": "dft", "known_error": "On oxides and halides in our tests, it missed measured formation enthalpies by 0.07 eV per atom and volumes by 1% on average. Its competing phases and elements may have used one too. Put on one zero, their energies agreed within 0.13 meV per atom in nine of ten, but about one magnetic run in fifty ended in another state."}, "notes": ["A learned potential took the relaxation's first steps, and DFT finished it. No distortion of lower symmetry was looked for, except any that an order of spins or orbitals brings, so the crystal may be unstable against one.", "The hull is built from a list of measured and predicted phases of these elements, in the same method. Most of those were relaxed by a learned potential and then loosely by DFT, which in a few left the potential's cell as it was.", "A label such as O1 counts that element's sites, in the structure's order.", "The formation energy is relative to bcc Li, α-Ga, diamond Si and O₂ molecules.", "The gap in r²SCAN is typically 20 to 30% too narrow, by our tests."], "caution": "Some of these results are doubtful; see the notes after them.", "structure": {"cell": {"a": 9.563, "b": 8.594, "c": 5.274, "beta": 110.34}, "sites": [["Li", "4e", 0, 0.243, 0.25], ["Ga", "4e", 0, 0.5987, 0.25], ["Si", "8f", 0.2026, 0.0912, 0.7383], ["O", "8f", 0.114, 0.4159, 0.1444], ["O", "8f", 0.133, 0.2616, 0.6707], ["O", "8f", 0.1432, -0.0034, 0.4537]], "relaxed_in": "r²SCAN", "before_relaxation": {"source": "a measured one from the Crystallography Open Database", "space_group": "C2/c", "cell": {"a": 9.561, "b": 8.569, "c": 5.267, "beta": 110.25}, "sites": [["Li", "4e", 0, 0.2345, 0.25], ["Ga", "4e", 0, 0.5985, 0.25], ["Si", "8f", 0.2034, 0.0911, 0.7393], ["O", "8f", 0.1134, 0.4159, 0.1442], ["O", "8f", 0.1339, 0.2618, 0.6762], ["O", "8f", 0.1432, 0, 0.4508]]}}, "values": {"formation_energy_eV_per_atom": -2.711, "energy_above_hull_meV_per_atom": 13, "cohesive_energy_eV_per_atom": 5.79, "band_gap_eV": 5.38, "gap_is_direct": false, "least_direct_gap_eV": 5.53, "density_g_per_cm3": 3.74, "volume_Å3_per_atom": 10.16, "magnetic_order": "none", "dimensions_of_bonding": 3, "is_polar": false, "nearest_neighbours_Å": {"Si–O": 1.6, "Ga–O": 1.9, "Li–O": 2.03}, "neighbours": {"Li": "6 O (2 at 2.03, 2 at 2.15 and 2 at 2.55 Å)", "Ga": "6 O (2 at 1.90, 2 at 1.99 and 2 at 2.09 Å) [GaO₆ octahedron, uneven bonds, angles 80 to 102°]", "Si": "4 O at 1.60 to 1.65 Å [SiO₄ tetrahedron, angles 106 to 115°]", "O1": "1 Si at 1.65 Å, 2 Ga at 1.99 and 2.09 Å and 1 Li at 2.03 Å", "O2": "1 Si at 1.60 Å, 1 Ga at 1.90 Å (Si–O–Ga 142°) and 1 Li at 2.15 Å", "O3": "2 Si at 1.62 and 1.63 Å (142° apart) and 1 Li at 2.55 Å"}, "shortest_distances_of_other_pairs_Å": {"Li–Si": 2.94, "Li–Ga": 2.97, "Si–Si": 3.07, "Ga–Ga": 3.14, "Ga–Si": 3.17}, "lowest_mixture_of_other_formulas": [{"formula": "LiGaSiO4", "space_group": "R3", "share_of_atoms": 0.7, "formation_energy_eV_per_atom": -2.597, "structure_is_from": "the Materials Project"}, {"formula": "SiO2", "space_group": "P3_221", "share_of_atoms": 0.3, "formation_energy_eV_per_atom": -3.021, "structure_is_from": "the Materials Project"}], "energy_above_that_mixture_meV_per_atom": 13}, "measured": ["Measured at 303 K: a = 9.561 Å, b = 8.569 Å, c = 5.267 Å and β = 110.25° (European Journal of Mineralogy, 2009; COD 9013865). The relaxed volume is 0.4% larger. In the measured cell, the relaxed fractional coordinates put every atom within 0.08 Å of its measured place.", "Measured: volume 10.13 Å³/atom (diffraction).", "Measured: volume 10.12 Å³/atom (303 K, diffraction).", "Measured: volume 10.13 Å³/atom (343 K, diffraction)."], "notes_on_the_results": {"notes": ["Through its 6 O, Li shares edges with 3 Ga and 2 Si, and corners with 4 Si. Through its 6 O, Ga shares edges with 3 Li and 2 Ga, and corners with 6 Si. Through its 4 O, Si shares an edge with 1 Li, and corners with 2 Li, 3 Ga and 2 Si (Si–O–Si 142°).", "Another structure of this formula, a measured one (COD 9013864) in space group P2_1/c, lies 1 meV per atom below the crystal, which counts as a tie, and has nearly the same volume.", "The relaxed crystal is itself among the listed phases, one from the Materials Project, and the Materials Project or the COD lists a sample in its space group.", "No moments survive from a start with parallel spins.", "The band gap is indirect, from a point near k = (0, 0.58, 0) to Γ. The least direct gap lies at Γ. Here k is in the reciprocal axes of the conventional cell."]}, "run_times": {"relaxation_and_ground_state": ["r²SCAN single point, 2 runs (20 atoms): 16 s (196 k-points) and 24 s (48 k-points, spin-polarised) on 4 vCPUs (Intel Xeon).", "r²SCAN relaxation (20 atoms, 48 k-points, 7 steps): 34 s on 4 vCPUs (Intel Xeon Platinum 8259CL).", "r²SCAN single point with band energies (20 atoms, 48 k-points, bands at 106 k-points): 11 s on 16 vCPUs (AMD EPYC).", "r²SCAN single point with band energies (20 atoms, 48 k-points, bands at 15 k-points): 24 s on 4 vCPUs (Intel Xeon).", "Together these used 9.5 vCPU-minutes."]}}